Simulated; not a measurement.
{"film": "amorphous In–Sb oxide (In:Sb = 5:1)", "defect": "one added H", "series": "Added H atoms in amorphous In–Sb oxide (In:Sb = 5:1), from site to site", "method": "Plane-wave PAW DFT in our DFT code, at the one k-point (¼, ¼, ¼) and at the film's own fixed lattice. r²SCAN found the structures, with the middle of a smooth cutoff at 330 eV in the searches and then at 540 eV. HSE06, DD-PBE0 and HISS are single points at those structures, at 510 eV. DD-PBE0 has 1/ε∞ = 0.25 of exact exchange, by the film's calculated ε∞, and HISS is a double range-separated hybrid. An even number of electrons was relaxed without spin, and then tested for a lower magnetic state in r²SCAN, but in the hybrids only at saddles with a narrow gap. \"HSE06, relaxed\" is no single point, but has each structure converged again in HSE06. At each charge DFT relaxed starting structures about the site, and for a full shell that stayed there a learned potential proposed more. The lowest form at the site was taken, which needn't be the lowest in the cell. Where hops were searched, it then settled, step by step, into any lower minimum that it reaches with its electrons kept, either over less than 0.2 eV or, if that minimum is no hop away, by a way no higher than its lowest hop. Values are for the settled form unless they say otherwise. H was searched throughout one sphere, of radius 3.5 Å about an O, so its forms lie at different places. At +1 it's a hydroxyl. At −1 it was searched as H⁻ on metal, and separately as a hydroxyl beside two electrons that metals trap within 4.2 Å of the H, and a level takes the lower of those in each method unless it says otherwise. That second search mostly began by drawing two metals together as the O between them made way, or by making room for a lone pair on any Sn, Sb or Ge. It had no learned potential, hops or settling, so how fast its form arises is unknown, and charge 0 wasn't started from it. A formation energy has the Fermi level at the conduction edge, counts O from ½O₂ and H from ½H₂ at rest, and has Kumagai and Oba's correction for a charge's images. A level (q/q′) is the Fermi level at which those charges tie. Levels are counted from the same method's conduction edge in the perfect cell, with its atoms at rest, so a negative one is in the gap and a positive one in the band. That edge is at Γ, from a 2×2×2 mesh. Electrons that spread over more than a quarter of the atoms are the band's, and give no value. Atoms' shares and charges, lengths and harmonic wavenumbers are r²SCAN's. A free energy adds the ideal gas and three modes for each atom that comes or goes, and no other change in the film's vibrations or edges. To see whether the glass itself had relaxed, each full shell's form was undone, with any missing O put back in the best of up to 25 holes. A form one hop away wasn't, and may include such a gain. It's the end of one of the lowest few hops, and others may end lower. A metal counts as bonded to O and to H within 2.65 and 2.45 Å for In and 2.55 and 2.25 Å for Sb. A bond to O is broken or made if it passes that by 0.15 Å on both sides. Coordinates are in Å from the O, the vacant site, the H or the middle of two H.", "film's_making": "The film is modelled by 6 cubic and periodic cells of 160 atoms, with no surface and no hydrogen of their own. They're fully oxidised (In at +3, Sb at +5), so no cation dopes them, and they have no carriers. A learned potential cooled each from a melt, at 30 K/ps from 1,900 to 700 K, at no pressure. Its cations began mixed at random, and cells so small can't show whether they would separate. 4 more of this film's cells were dropped for an O–O bond. r²SCAN relaxed the cells to zero pressure, though a cube keeps a shear stress, mostly of 1 to 2 GPa, and aged them: it put a vacancy (neutral, and +2) or a proton at each O, or a hydride beside each metal atom, relaxed, undid that and relaxed again, and kept forms that were over 0.04 eV lower with no O–O or metal–metal bond. A wider search can still find lower ones. A sputtered or ALD film isn't made so, and its structure may differ.", "known_errors": "A random sample of defects was repeated, across some tens of amorphous oxides of In or Sn with various other cations. At the same structures, 34 r²SCAN levels differed in VASP by 0.03 eV, and 70 formation energies by 0.05 (root mean squares; 2 and 4% of the gap). From each method's conduction edge, 136 levels lay on average 0.53 eV higher in r²SCAN than in the RPA with G₀W₀'s edge, and 0.38 higher in HSE06 (20 and 14% of G₀W₀'s gap). DD-PBE0's and HISS's differed from the RPA's by 2 and 4% of it (root mean squares), though their gaps are 19 and 23% wider. None of those was a one-electron level, or that of a hydroxyl's own search. At 16 sites in ten oxides with other cations than In, Ga and Zn, about 50% more starts were added to r²SCAN's search for a hydroxyl at −1. Fourteen kept their energy within 0.05 eV. One came out 0.09 eV higher, and one 0.74 lower, which lowers its level by about a third of r²SCAN's gap. The following tests are of the same methods in amorphous In–Ga–Zn oxides. At 34 sites r²SCAN's search was repeated with twice the effort and another seed. Of their 60 forms, 49 kept their energy within 0.05 eV. Seven came out lower, by up to 0.4 eV (about 30% of r²SCAN's gap), and four higher, by up to 0.75. Forms in five compositions were relaxed again in cells eight times as large, in r²SCAN at the lower cutoff and with no new search. Some bare vacancies then gave their electrons to the band, and fell by 0.4 to 1.5 eV (30% of r²SCAN's gap or more), so the small cell can hold forms that a film wouldn't. They were all three neutral ones whose filled level lay within 0.3 eV of the conduction edge, three of 13 from there to 0.7, and seven of nine at +1 within 0.6, but none of 13 deeper forms. With electrons kept at the defect, 39 levels moved by 0.05 eV (root mean square; 4% of that gap), and 81 formation energies by 0.06, but 20 others, in which more than five atoms move over 0.5 Å, by 0.18 (15%). Those tests were made before the hydroxyl was searched at −1. With about twice the starts its energy stayed within 0.05 eV at 17 of 24 sites, fell at six, by up to 0.3 eV (about 25% of r²SCAN's gap), and rose at one, by 0.4. A site then also starts from the whole cell's other minima, which lowered about one in eight, by a median of 0.3 eV and up to 1.2. Others may be missed by as much. In cells eight times as large, 20 forms with two electrons trapped beside one H were relaxed again too. Five of the nine whose filled level lay over r²SCAN's conduction edge or within 0.3 eV of it gave them to the band, but none of 11 deeper ones. With their electrons kept, their levels moved by 0.05 eV (root mean square; 3% of r²SCAN's gap). With the hydroxyl, 13 r²SCAN levels differed in VASP by 0.02 eV (2% of the gap), and 11 lay on average 0.57 eV over the RPA's, HSE06's 0.36 over, DD-PBE0's 0.04 under and HISS's 0.06 over (19, 12, 1 and 2% of G₀W₀'s gap). The correction for images puts its whole charge at the H, which by a model of two point charges lowers its level by about 0.02 eV.", "lab_check": "Nothing that this method gives for defects in this film has been checked against measurements. Against six measured amorphous oxides with Sn or Mg, HSE06's gaps were on average 31% too narrow, and HISS's and DD-PBE0's 12 and 15% off (root mean squares). What follows is of the same method in oxides of In, Ga and Zn alone. We found no measured thermodynamic level or formation energy of this defect in an amorphous film, so those and their trends with composition are unchecked. r²SCAN and HSE06 make H a shallow donor in crystalline ZnO, In₂O₃ and β-Ga₂O₃, as H or muonium is observed to be, while DD-PBE0 and HISS put its (+1/−1) level 0.3 eV under β-Ga₂O₃'s conduction edge. In dense amorphous InGaZnO₄ each method makes the lowest H⁺ stabler than the lowest H⁻ up to the conduction edge, in all eight cells, and in HSE06 no neutral atom was stable at any of 58 sites, as measured carriers and muons imply. A hydroxyl beside two trapped electrons, which was searched after that check, is stabler than the cell's lowest H⁺ at the edge in one of them in DD-PBE0 and HISS, and in none in r²SCAN or HSE06. With no bar set, H⁻'s filled level there (at the 50 or so sites where it stood out from the valence band) was on average 27% shallower in HSE06 than a measured state that grows with H but may be OH's, and 3 to 6% deeper in HISS and DD-PBE0. Five of hydrogen's harmonic wavenumbers in crystalline ZnO and In₂O₃ were 5.3% from measured ones in r²SCAN (root mean square, with the stretches' anharmonicity taken out), which just misses our bar of 5%. HSE06's gap of amorphous InGaZnO₄ is 21% under measured ones, and DD-PBE0's and HISS's are 8 to 9% over.", "cell": {"atoms": "In50 Sb10 O100", "side_Å": 12.76, "film's_density_g/cm³": 6.74}, "site": "cell 4, site 91, an O that was chosen at random, apart from its cell's others", "cell's_gap_eV": {"r²SCAN": 1.25, "HSE06": 2.21, "DD-PBE0": 2.9, "HISS": 3.16, "HSE06, relaxed": 2.2}, "calculated_static_permittivity_in_the_correction": 16.4, "charges": [{"charge": "+1", "starting_structures": "60, of which 8 went to another place or bonding", "hydrogen_is": "a hydroxyl", "hydrogen": [{"nearest_O_Å": 0.991, "next_O_Å": 1.79, "between_those_O_Å": 2.77, "nearest_O's_metals": "In at 2.09 Å (5 O), Sb at 2.13 Å (6 O)", "Bader_charge_e": 0.63}], "from_the_chosen_site_Å": 3.37, "film's_change": {"furthest_move": "O by 0.24 Å"}, "atoms_within_3.5_Å_xyz": "H 0.00 0.00 0.00; O -0.55 0.27 -0.78; O 0.95 -0.85 1.26; O -0.65 -2.29 -0.31; In -0.80 2.35 -0.89; Sb -0.57 -2.00 1.68; Sb -1.83 -1.25 -1.51; O -1.60 -0.41 2.16; O 0.50 2.20 1.69; In 1.76 0.69 2.47; In 1.33 -1.72 -2.24; O -2.22 2.21 0.78; O -0.57 -1.40 -3.00; O 2.67 2.07 -0.30; O 2.95 -1.61 -0.95", "H's_wavenumbers_cm⁻¹": [3218, 1219, 783], "formation_energy_eV": {"r²SCAN": -1.48, "HSE06": -1.35, "DD-PBE0": -1.05, "HISS": -0.99, "HSE06, relaxed": -1.26}, "of_which_the_images'_correction_in_r²SCAN_eV": 0.1, "to_add_for_a_free_energy_eV": {"for its H, against 0.05 bar of H₂": {"100 °C": 0.44, "250 °C": 0.57}}}, {"charge": "0", "searched_without": "any start from the hydroxyl beside trapped electrons, which with one electron may be a form too, and the lowest", "starting_structures": "2, of which 1 trapped their charge elsewhere in the film and 1 gave electrons to the conduction band", "no_form": "r²SCAN found none here, and the hybrids weren't tried."}, {"charge": "−1", "searched_as": "H⁻ on metal", "starting_structures": "45, of which 4 went to another place or bonding and 19 gave electrons to the conduction band", "hydrogen_is": "H on metal", "hydrogen": [{"nearest_O_Å": 2.417, "its_metals": "Sb at 1.78 Å (5 O), In at 2.11 Å (5 O)", "Bader_charge_e": -0.42}], "from_the_chosen_site_Å": 2.24, "film's_change": {"furthest_move": "O by 1.37 Å", "move_over_0.5_Å": "5 O and 2 In", "bonds_broken": "6 In–O", "bonds_made": "4 In–O"}, "atoms_within_3.5_Å_xyz": "H 0.00 0.00 0.00; Sb -1.66 -0.45 -0.48; In 1.72 1.22 0.09; O -0.79 0.06 -2.28; O 0.33 2.29 1.21; O -2.11 -0.60 1.42; O 0.01 -2.40 1.19; O 2.55 -0.43 0.92; O -2.41 1.37 -0.67; O -1.37 -2.26 -1.09; O 0.10 -0.53 3.05; In 0.54 -3.10 -0.73; In 1.76 -1.92 2.06; Sb -1.30 -1.95 2.56", "H's_wavenumbers_cm⁻¹": [1629, 840, 706], "highest_filled_Kohn–Sham_level_with_over_8%_on_H,_where_near_or_over_the_valence_edge_eV": {"HISS": -2.95, "HSE06, relaxed": -2.09}, "formation_energy_eV": {"r²SCAN": 1.78, "HSE06": 1.6, "DD-PBE0": 1.3, "HISS": 1.09, "HSE06, relaxed": 1.57}, "of_which_the_images'_correction_in_r²SCAN_eV": 0.09, "a_lower_form_one_hop_away": {"hop": "from H on metal to a hydroxyl", "barrier_in_r²SCAN_eV": 0.46, "formation_energy_eV": {"r²SCAN": 0.99, "HSE06": 0.91, "DD-PBE0": 0.61, "HISS": 0.73}}}, {"charge": "−1", "searched_as": "a hydroxyl beside two trapped electrons", "starting_structures": "118, of which 19 went to another place or bonding, 59 gave electrons to the conduction band and 9 trapped their charge elsewhere in the film", "hydrogen_is": "a hydroxyl", "hydrogen": [{"nearest_O_Å": 1.025, "next_O_Å": 1.47, "between_those_O_Å": 2.45, "nearest_O's_metals": "Sb at 2.01 Å (6 O), Sb at 2.25 Å (4 O)", "Bader_charge_e": 0.64}], "trapped_electrons": {"of_the_highest_filled_level": "Sb with 4 O has 28% (and gains 1.00 e)"}, "from_the_chosen_site_Å": 3.15, "film's_change": {"furthest_move": "Sb by 0.97 Å", "move_over_0.5_Å": "1 Sb, 3 O and 2 In", "bonds_broken": "5 In–O and 1 Sb–O", "bonds_made": "2 In–O"}, "atoms_within_3.5_Å_xyz": "H 0.00 0.00 0.00; O 0.72 0.43 0.59; O -0.73 -0.29 -1.24; O -2.07 -0.42 1.00; Sb 2.12 1.01 -1.06; Sb 1.69 -0.86 1.80; Sb -2.49 -1.12 -0.78; In -1.35 1.83 -1.73; O 1.86 -0.60 -2.18; O 0.73 -2.52 1.34; O 0.74 2.14 -1.89; O 0.17 -0.67 3.02; O 2.90 -1.24 0.30; In -1.32 -2.18 2.00; In -0.08 -1.47 -2.89; O -1.89 2.65 0.17", "H's_wavenumbers_cm⁻¹": [2588, 1207, 943], "trapped_electrons'_Kohn–Sham_level_eV": {"r²SCAN": -0.34, "HSE06": -0.98, "DD-PBE0": -1.64, "HISS": -1.65}, "formation_energy_eV": {"r²SCAN": 0.18, "HSE06": -0.01, "DD-PBE0": -0.31, "HISS": -0.33}, "of_which_the_images'_correction_in_r²SCAN_eV": 0.06, "relaxed_at_+1,_in_r²SCAN_at_the_lower_cutoff": {"over_the_form_given_at_+1_eV": 0.8, "film's_furthest_atom_from_its_first_place_Å": 0.59}}], "level_(+1/−1)_from_the_conduction_edge_eV": {"r²SCAN": 0.83, "HSE06": 0.67, "DD-PBE0": 0.37, "HISS": 0.33}, "that_level_with_each_form_at_−1_eV": {"searched as H⁻ on metal": {"r²SCAN": 1.63, "HSE06": 1.48, "DD-PBE0": 1.18, "HISS": 1.04, "HSE06, relaxed": 1.42}, "searched as a hydroxyl beside two trapped electrons": {"r²SCAN": 0.83, "HSE06": 0.67, "DD-PBE0": 0.37, "HISS": 0.33}}, "that_level_with_the_lower_forms_one_hop_away_eV": {"r²SCAN": 0.83, "HSE06": 0.67, "DD-PBE0": 0.37, "HISS": 0.33}, "stable_charge_at_the_conduction_edge,_before_any_hop": {"r²SCAN": "+1", "HSE06": "+1", "DD-PBE0": "+1", "HISS": "+1"}, "those_methods_agree_on_it": true, "notes": ["In the second form at −1, relaxing in HSE06 led to another structure, with a move of 0.8 Å, so that has no value.", "In the second form at −1, a start whose charge was trapped further off, and so doesn't count as this defect's, lay 0.5 eV lower in the search.", "In the second form at −1, the film doesn't go back once the defect is undone, but in r²SCAN stays 0.06 eV over where it began."], "note_on_the_runs": "A run of rough relaxations has up to four, with the time of all and the steps of the longest.", "run_times": ["rough r²SCAN relaxations of a search, in our DFT code, 65 runs (160 to 161 atoms): 116 to 2,532 s each on 4 vCPUs (AMD EPYC, AMD EPYC 9755, Intel Xeon).", "relaxations with a learned potential, and not DFT, 2 runs (161 atoms): 9 s each on one shared H100.", "r²SCAN relaxation and single point, in our DFT code, 5 runs (160 to 161 atoms): 143 to 374 s each on 8 vCPUs (AMD EPYC, Intel Xeon).", "single points in HSE06, DD-PBE0, HISS, with the search for lower states, in our DFT code, 4 runs (160 to 161 atoms): 39 to 55 s each on one H100.", "HSE06 relaxation and single point, in our DFT code, 4 runs (160 to 161 atoms): 23 to 32 s each on one H100.", "r²SCAN force constants by finite differences, in our DFT code, 3 runs (161 atoms): 325 to 756 s each on 8 vCPUs (Intel Xeon).", "the molecule H₂ in each method, in our DFT code (2 atoms): 65 s on one H200.", "single points in r²SCAN, HSE06, DD-PBE0, HISS, with the search for lower states, in our DFT code (160 atoms): 118 s on one H100.", "single points in HSE06, with the search for lower states, in our DFT code (160 atoms): 35 s on one H100."]}